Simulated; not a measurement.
{"formula": "K3FeO3", "space_group": "C2/m", "property": "infrared spectrum", "method": {"name": "r²SCAN+U (U = 2.5 eV on Fe), from the harmonic vibrations at Γ and the Born charges, with those charges from Berry phases, and with the electronic permittivity in HSE06", "program": "dft", "known_error": "In our tests of r²SCAN on 200 measured infrared and Raman lines of 41 crystals, half of the frequencies were within 1.6% and nine in ten within 7%, soft ones worst, but no intensity was compared with a measurement; none of those tests was on a magnet."}, "notes": ["In our tests HSE06's electronic permittivity was 5% below the measured one in MnO, and 7 to 25% below PBEsol+U's in four oxides.", "By symmetry, the optical modes are 11Ag + 10Bg, seen in Raman spectra alone; and 7Au + 11Bu, seen in infrared spectra alone.", "Only a few kinds of bond are examined in naming a mode's motion, so it may also stretch others.", "The lines are at their harmonic, transverse frequencies. Stability away from Γ wasn't calculated. Intensities are areas, averaged over directions and for a mole of the formula as it's written. A relative one has the largest as 100, and is null where symmetry forbids the line. Brackets give the direction of the field that is absorbed. Only the main shares of the kinetic energy are given.", "The remaining notes are on the crystal's structure and ground state.", "A real form can lie above another if it is made at high pressure or temperature. DFT can also misrank two forms, as r²SCAN puts rutile above anatase, and hcp Co above bcc.", "In our tests on oxides, the gap in r²SCAN with a U missed measured ones by 0.5 eV on average, and was about as often too wide as too narrow.", "r²SCAN+U can choose the wrong magnetic order, or give one to a crystal that really has none."], "values": {"infrared_active_lines": 18, "strongest_line_cm-1": 595, "its_intensity_km_per_mol": 627, "total_intensity_km_per_mol": 2636, "highest_polar_longitudinal_frequency_cm-1": 672, "lines": [{"frequency_cm-1": 61, "symmetry": "Bg", "relative_intensity": null, "raman_active": true, "kinetic_energy": "K 96%"}, {"frequency_cm-1": 76, "symmetry": "Bg", "relative_intensity": null, "raman_active": true, "kinetic_energy": "K 51%, O 47%"}, {"frequency_cm-1": 85, "symmetry": "Bu (⊥ b)", "relative_intensity": 0, "raman_active": false, "kinetic_energy": "K 97%"}, {"frequency_cm-1": 98, "symmetry": "Bg", "relative_intensity": null, "raman_active": true, "kinetic_energy": "K 79%, O 16%"}, {"frequency_cm-1": 98, "symmetry": "Au (∥ b)", "relative_intensity": 17, "raman_active": false, "kinetic_energy": "K 50%, O 32%, Fe 18%"}, {"frequency_cm-1": 105, "symmetry": "Ag", "relative_intensity": null, "raman_active": true, "kinetic_energy": "Fe 39%, K 33%, O 28%", "motion": "turns Fe₂O₆ groups"}, {"frequency_cm-1": 106, "symmetry": "Bu (⊥ b)", "relative_intensity": 4, "raman_active": false, "kinetic_energy": "K 89%"}, {"frequency_cm-1": 113, "symmetry": "Ag", "relative_intensity": null, "raman_active": true, "kinetic_energy": "K 98%"}, {"frequency_cm-1": 118, "symmetry": "Au (∥ b)", "relative_intensity": 0, "raman_active": false, "kinetic_energy": "K 81%, O 19%"}, {"frequency_cm-1": 126, "symmetry": "Bg", "relative_intensity": null, "raman_active": true, "kinetic_energy": "K 66%, O 26%"}, {"frequency_cm-1": 127, "symmetry": "Bu (⊥ b)", "relative_intensity": 9, "raman_active": false, "kinetic_energy": "K 74%, Fe 17%"}, {"frequency_cm-1": 131, "symmetry": "Ag", "relative_intensity": null, "raman_active": true, "kinetic_energy": "K 94%"}, {"frequency_cm-1": 145, "symmetry": "Bg", "relative_intensity": null, "raman_active": true, "kinetic_energy": "K 54%, Fe 25%, O 22%"}, {"frequency_cm-1": 151, "symmetry": "Au (∥ b)", "relative_intensity": 2, "raman_active": false, "kinetic_energy": "K 85%, O 15%"}, {"frequency_cm-1": 154, "symmetry": "Bu (⊥ b)", "relative_intensity": 16, "raman_active": false, "kinetic_energy": "K 67%, Fe 21%"}, {"frequency_cm-1": 167, "symmetry": "Ag", "relative_intensity": null, "raman_active": true, "kinetic_energy": "K 68%, O 21%"}, {"frequency_cm-1": 170, "symmetry": "Bg", "relative_intensity": null, "raman_active": true, "kinetic_energy": "K 82%"}, {"frequency_cm-1": 177, "symmetry": "Bu (⊥ b)", "relative_intensity": 12, "raman_active": false, "kinetic_energy": "K 90%"}, {"frequency_cm-1": 183, "symmetry": "Bg", "relative_intensity": null, "raman_active": true, "kinetic_energy": "K 64%, O 33%"}, {"frequency_cm-1": 198, "symmetry": "Bu (⊥ b)", "relative_intensity": 21, "raman_active": false, "kinetic_energy": "K 69%, Fe 17%"}, {"frequency_cm-1": 207, "symmetry": "Au (∥ b)", "relative_intensity": 18, "raman_active": false, "kinetic_energy": "O 69%, K 27%", "motion": "bends Fe₂O₆ groups"}, {"frequency_cm-1": 211, "symmetry": "Au (∥ b)", "relative_intensity": 2, "raman_active": false, "kinetic_energy": "O 98%", "motion": "bends Fe₂O₆ groups"}, {"frequency_cm-1": 218, "symmetry": "Ag", "relative_intensity": null, "raman_active": true, "kinetic_energy": "K 63%, Fe 24%"}, {"frequency_cm-1": 228, "symmetry": "Bg", "relative_intensity": null, "raman_active": true, "kinetic_energy": "O 70%, Fe 24%", "motion": "bends Fe₂O₆ groups"}, {"frequency_cm-1": 242, "symmetry": "Bg", "relative_intensity": null, "raman_active": true, "kinetic_energy": "O 97%", "motion": "bends Fe₂O₆ groups"}, {"frequency_cm-1": 250, "symmetry": "Ag", "relative_intensity": null, "raman_active": true, "kinetic_energy": "O 49%, K 31%, Fe 20%", "motion": "bends Fe₂O₆ groups"}, {"frequency_cm-1": 253, "symmetry": "Bu (⊥ b)", "relative_intensity": 18, "raman_active": false, "kinetic_energy": "O 76%, Fe 19%", "motion": "bends Fe₂O₆ groups"}, {"frequency_cm-1": 269, "symmetry": "Bu (⊥ b)", "relative_intensity": 25, "raman_active": false, "kinetic_energy": "O 88%", "motion": "bends Fe₂O₆ groups"}, {"frequency_cm-1": 274, "symmetry": "Ag", "relative_intensity": null, "raman_active": true, "kinetic_energy": "O 49%, Fe 43%", "motion": "bends Fe₂O₆ groups"}, {"frequency_cm-1": 310, "symmetry": "Au (∥ b)", "relative_intensity": 6, "raman_active": false, "kinetic_energy": "O 71%, Fe 25%", "motion": "bends Fe₂O₆ groups"}, {"frequency_cm-1": 334, "symmetry": "Ag", "relative_intensity": null, "raman_active": true, "kinetic_energy": "O 70%, Fe 25%", "motion": "bends Fe₂O₆ groups"}, {"frequency_cm-1": 412, "symmetry": "Ag", "relative_intensity": null, "raman_active": true, "kinetic_energy": "O 90%", "motion": "stretches Fe–O antisymmetrically"}, {"frequency_cm-1": 478, "symmetry": "Bu (⊥ b)", "relative_intensity": 66, "raman_active": false, "kinetic_energy": "O 71%, Fe 28%", "motion": "stretches Fe–O"}, {"frequency_cm-1": 503, "symmetry": "Bu (⊥ b)", "relative_intensity": 70, "raman_active": false, "kinetic_energy": "O 77%, Fe 23%", "motion": "stretches Fe–O"}, {"frequency_cm-1": 565, "symmetry": "Ag", "relative_intensity": null, "raman_active": true, "kinetic_energy": "O 86%", "motion": "stretches Fe–O symmetrically"}, {"frequency_cm-1": 587, "symmetry": "Bg", "relative_intensity": null, "raman_active": true, "kinetic_energy": "O 73%, Fe 27%", "motion": "stretches Fe–O antisymmetrically"}, {"frequency_cm-1": 595, "symmetry": "Au (∥ b)", "relative_intensity": 100, "raman_active": false, "kinetic_energy": "O 74%, Fe 26%", "motion": "stretches Fe–O antisymmetrically"}, {"frequency_cm-1": 611, "symmetry": "Bu (⊥ b)", "relative_intensity": 33, "raman_active": false, "kinetic_energy": "O 96%", "motion": "stretches Fe–O symmetrically"}, {"frequency_cm-1": 650, "symmetry": "Ag", "relative_intensity": null, "raman_active": true, "kinetic_energy": "O 91%", "motion": "stretches Fe–O symmetrically"}]}, "structure": {"cell": {"a": 7.137, "b": 11.074, "c": 6.473, "beta": 102.05}, "sites": [["K", "4g", 0, 0.1885, 0], ["K", "4h", 0, 0.2606, 0.5], ["K", "4i", 0.3736, 0, 0.1457], ["Fe", "4i", 0.1702, 0, 0.6436], ["O", "4i", 0.0978, 0, 0.3353], ["O", "8j", 0.2057, 0.3624, 0.2344]], "relaxed_in": "r²SCAN+U (U = 2.5 eV on Fe)", "starting_structure": "a measured one from the Crystallography Open Database"}, "ground_state": {"method": "r²SCAN+U", "program": "dft", "energy_above_hull_meV_per_atom": 10, "magnetic_order": "antiferromagnetic"}, "notes_on_the_results": {"notes": ["The Born charges, as means over directions and each element's atoms, are 1.15 for K, 2.11 for Fe and −1.85 for O. A line's dipole needn't follow from the mean Born charges, since their principal values run from 1.27 to 2.82 for Fe and from −2.80 to −1.11 for O.", "The remaining notes are on the crystal's structure and ground state.", "The crystal lies 10 meV per atom above another structure of this formula, one built by analogy in space group Cmc2_1."]}, "run_times": {"this_property": ["r²SCAN+U finite-difference Γ-point phonons with their ground state (14 atoms, 64 k-points, spin-polarised): 4.6 min on 16 vCPUs (AMD EPYC).", "r²SCAN+U single point with Berry-phase polarisation, 25 runs (14 atoms, 5×5×5 k-mesh, spin-polarised): 15 to 34 s each on 16 vCPUs (AMD EPYC), summing to 9.3 min.", "HSE06 single point (14 atoms, 16 k-points, spin-polarised): 25 s on 16 vCPUs (AMD EPYC).", "HSE06 DFPT permittivity and Born charges with their ground state (14 atoms, 16 k-points, further k-points of its own for the field's response, spin-polarised): 2.8 min on 32 vCPUs (Intel Xeon).", "Together these used 5.3 vCPU-hours."]}}